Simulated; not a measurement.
{"step": "Mo((CH3)3CN)2* → Mo((CH3)3CN)* + (CH3)3CN*", "face": "Mo(111)", "about": "Part of a network of reactions for the thermal atomic layer deposition of Mo on itself. The slab was cut from the crystal at rev-vdW-DF2's lattice (a = 3.149 Å), and is 9.7 Å thick, with its lowest 50% of atoms held. In rev-vdW-DF2 its surface energy is 8% above that of the lowest face that was tried, (110). In rev-vdW-DF2's tests of this slab with Cl, CO and an adatom, a finer k-mesh than the energies' moved an energy of adsorption by up to 0.03 eV (1.5%), a wider cell (where the site was the same) by 0.010 eV (0.6%), and more held layers by 0.06 eV (3.7%), where the percentages are of those energies' mean size.", "method": "Plane-wave PAW DFT in our DFT code. rev-vdW-DF2 made the structures and vibrations, from starts that learned potentials proposed, and r²SCAN+rVV10, optB88-vdW and RPBE are single points on those structures. optB88-vdW is close kin to rev-vdW-DF2, so their agreement shows little, and RPBE has no dispersion, so it binds large fragments too weakly. A star marks what is adsorbed. Each fragment is alone in its cell on a clean face, where a film that grows is crowded and rough. Energies are electronic, with no zero-point energy unless they say so. The slab is Mo108, with its lowest 54 atoms held, in a cell of 1.55 nm² by 27.5 Å, with a dipole correction. Its k-mesh is 2×2 shifted for structures and 2×2 shifted for energies, which are extrapolated from a Gaussian smearing of 0.2 eV. Each energy had a search for lower electronic states. rev-vdW-DF2's also tested for a magnet, and the other methods have spin only where it found one. Wavenumbers are with the slab held still, so by the reduced mass the stretch of a bond to one of its atoms is too low, by up to about half where that atom is much the lighter. Reactants and products are each at their lowest found, and apart, from runs that aren't among those timed here. Atoms count as bonded within 1.22 times the sum of their covalent radii plus 0.1 Å, and hollows of different stacking aren't told apart.", "search": "The learned potential PET-MAD began 18 scans and 40 guesses with the bonds half made, and refined the lowest, which it also tried at 24 other places. Another learned potential climbed from 32 copies of the lowest tops. DFT tried 3 of the lowest paths, and a lower one may exist. Moves between sites and conformers are taken to be faster than the step. One calculator jumped between all these structures, which is the likely cause of any warning on its trajectory's energy.", "known_errors": ["Against 15 barriers of small molecules on Ru, Rh, Ir and NiAl, derived from measurements (three are those of functionals that match molecular beams, one of them RPBE), the mean absolute error was 0.41 eV (46% of the mean size) in rev-vdW-DF2, 0.50 (55%) in r²SCAN+rVV10, 0.35 (39%) in optB88-vdW and 0.16 (18%) in RPBE. On average rev-vdW-DF2 put the 7 from the gas 0.56 eV (77%) too low, the 5 splittings on the surface 0.29 eV (31%) too low and the 3 recombinations 0.28 eV (22%) too high. In rev-vdW-DF2, 29 differences between them of over 0.2 eV (0.87 on average) were 58% off, and 86% had the right sign. So rev-vdW-DF2 missed our pass mark (0.2 eV and 25%, with differences under 50% off and 85% right in sign). RPBE met it. Trends between faces are barely tested. No measured case had a halogen, a precursor or a large ligand, or was on Mo or a silicide.", "In all 26 whole reactions that were checked against tabulated enthalpies (of metal halides, carbonyls and RuO₄), all four methods put the way from the gaseous precursor to the film too far uphill, by a mean 1.6 to 1.9 eV a molecule (47% to 57% of the mean size). Their spread doesn't show this error, and how it's shared among the steps is unknown.", "A random 162 steps were searched again on PET-MAD alone, about three times as hard and from another seed. In rev-vdW-DF2 its top was over 0.1 eV lower (about 14% of a typical barrier) in 24, and that much higher in 11. Only 10 of the lower ones were converged saddles that lead to the products, and those were at most 0.5 eV lower.", "As a test of the program alone, VASP made r²SCAN+rVV10 single points on the same structures for 1099 steps of smaller fragments without spin. Its barriers differed from our DFT code's by a mean 0.004 eV (0.6% of their mean size), and by at most 0.03."], "outcome": "The top is a saddle that was converged on DFT's forces, with a negative curvature along its mode. DFT relaxations from its two sides gave the structures before and after it. Those could stop at 0.05 eV/Å, so either may be a shelf and no true minimum.", "top_above_the_reactants_eV": {"rev-vdW-DF2": 1.25, "r²SCAN+rVV10": 1.34, "optB88-vdW": 1.25, "RPBE": 1.29, "range": "0.09 eV, 7% of their mean size (0.09 eV without RPBE)"}, "reaction_energy_eV": {"rev-vdW-DF2": 0.7, "r²SCAN+rVV10": 0.76, "optB88-vdW": 0.74, "RPBE": 0.74, "range": "0.06 eV, 8% of their mean size (0.06 eV without RPBE)", "signs": "agree"}, "rates": {"about": "By transition-state theory, at kT/h over the highest in free energy of the top and the two sides, with no tunnelling, diffusion or count of equivalent paths. Where two fragments meet, a constant is per site, and is to be multiplied by both coverages. The adsorbate's atoms vibrate harmonically on a rigid slab, with imaginary modes and those under 50 cm⁻¹ raised to that, which understates the entropy of what is loosely bound.", "°C": [200, 300, 400], "forward": {"rev-vdW-DF2_zero_point_change_to_the_top_eV": -0.05, "rev-vdW-DF2_prefactor_over_the_top_at_300_°C_per_s": "6.1e+12", "log10_rate_constant_per_s": {"rev-vdW-DF2": [0.0, 2.2, 3.8], "r²SCAN+rVV10": [-1.1, 1.4, 3.1], "optB88-vdW": [-0.1, 2.2, 3.8], "RPBE": [-0.5, 1.9, 3.5], "range": [1.1, 0.8, 0.7], "range_without_RPBE": [1.1, 0.8, 0.7]}}, "backward": {"rev-vdW-DF2_zero_point_change_to_the_top_eV": -0.01, "rev-vdW-DF2_prefactor_over_the_top_at_300_°C_per_s": "1.7e+12", "log10_rate_constant_per_s": {"rev-vdW-DF2": [6.5, 7.5, 8.2], "r²SCAN+rVV10": [6.1, 7.2, 7.9], "optB88-vdW": [6.9, 7.8, 8.5], "RPBE": [6.5, 7.5, 8.2], "range": [0.8, 0.6, 0.6], "range_without_RPBE": [0.8, 0.6, 0.6]}}}, "in_rev-vdW-DF2": {"apart": {"Mo((CH3)3CN)2*": "Mo to 7 Mo; C to 1 Mo (×2); N to 2 Mo (×2)", "Mo((CH3)3CN)*": "Mo to 7 Mo; N to 2 Mo", "(CH3)3CN*": "N to 4 Mo"}, "along_the_path": {"before": {"eV_against_the_top_on_the_structures_mesh": -0.88, "parting_Mo1–N29_Å": 2.05, "bonded": "Mo to 7 Mo; C to 1 Mo; N to 2 Mo (×2)"}, "top": {"eV_against_the_top_on_the_structures_mesh": 0.0, "parting_Mo1–N29_Å": 3.26, "bonded": "Mo to 7 Mo; C to 1 Mo (×2); N to 2 Mo (×2)"}, "after": {"eV_against_the_top_on_the_structures_mesh": -0.24, "parting_Mo1–N29_Å": 3.76, "bonded": "Mo to 7 Mo; N to 2 Mo; C to 1 Mo; N to 4 Mo"}}, "at_the_top": {"bonds_to_the_slab_Å": {"Mo1–Mo(s)": [2.41, 2.57, 2.78, 2.79, 2.91, 3.04, 3.08], "C2–Mo(s)": [2.69], "N15–Mo(s)": [2.1, 2.21], "C16–Mo(s)": [2.69], "N29–Mo(s)": [2.01, 2.09]}, "own_bonds_Å": {"C2–C6": 1.53, "C6–C7": 1.54, "C6–C11": 1.54, "Mo1–N15": 2.08, "C6–N15": 1.48, "C16–C20": 1.53, "C20–C21": 1.54, "C20–C25": 1.53, "C20–N29": 1.48}, "bader_charge_e": -1.59, "bader_charges_e": {"Mo1": 0.3, "C2": -0.05, "C6": 0.36, "C7": 0.01, "C11": 0.01, "N15": -1.22, "C16": -0.06, "C20": 0.36, "C21": 0.01, "C25": 0.01, "N29": -1.16}, "work_function_eV": {"clean": 4.27, "with_it": 3.46}, "d_band_centre_of_the_bonded_atoms_when_clean_eV": -0.15, "largest_move_of_a_slab_atom_Å": 0.15, "wavenumbers_cm-1": "61i 60 65 87 92 104 106 126 139 176 209 212 218 233 238 251 255 282 291 330 334 356 366 425 446 469 482 489 504 536 549 763 765 876 877 892 898 919 924 926 949 984 986 1000 1022 1128 1142 1181 1188 1197 1214 1281 1296 1319 1336 1342 1358 1395 1396 1407 1417 1421 1428 1429 1435 1437 1440 1469 1482 2719 2721 2803 2837 2852 2903 2912 2916 2956 2971 2977 2977 2979 2983 2987 2989 2999 3000", "structure_Å": "Mo1 0.00 0.00 0.84; C2 -3.72 -1.57 2.49; H3 -4.19 -1.87 3.44; H4 -3.29 -2.49 2.03; H5 -4.53 -1.10 1.87; C6 -2.59 -0.54 2.68; C7 -1.52 -1.15 3.59; H8 -0.70 -0.43 3.77; H9 -1.09 -2.06 3.13; H10 -1.94 -1.43 4.57; C11 -3.18 0.73 3.32; H12 -2.38 1.48 3.48; H13 -3.94 1.17 2.67; H14 -3.64 0.50 4.30; N15 -2.00 -0.20 1.37; C16 0.59 4.72 2.56; H17 1.07 5.58 2.02; H18 0.56 5.05 3.62; H19 -0.46 4.56 2.26; C20 1.42 3.45 2.37; C21 0.83 2.35 3.28; H22 1.43 1.43 3.20; H23 0.81 2.67 4.34; H24 -0.20 2.13 2.97; C25 2.87 3.72 2.79; H26 2.93 4.03 3.84; H27 3.28 4.54 2.17; H28 3.50 2.83 2.63; N29 1.36 2.96 0.98; Mo(s) 0.05 0.15 -1.56; Mo(s) -2.25 -1.15 -0.60; Mo(s) 2.34 -1.17 -0.70; Mo(s) -0.01 2.74 -0.58; Mo(s) 2.29 1.41 0.12; Mo(s) 0.11 -2.45 0.07; Mo(s) -2.26 1.45 0.10; Mo(s) -4.52 -2.46 0.08; Mo(s) -0.02 5.41 0.03"}}, "notes": ["Whatever has over nine atoms other than H is in a wider cell than the rest. Each energy is taken against its own cell's clean slab."], "run_times": ["a search for a fragment's poses with the learned potential PET-MAD (137 atoms): 1,118 s on 16 vCPUs (AMD EPYC).", "a search for a step's saddles with the learned potential PET-MAD (137 atoms): 1,680 s on 16 vCPUs (AMD EPYC).", "rev-vdW-DF2 search for a saddle and its ends in our DFT code, with the learned potential PET-MAD choosing the steps (137 atoms): 2,288 s on 16 vCPUs (AMD EPYC).", "rev-vdW-DF2 relaxation of a slab in our DFT code (108 atoms): 110 s on 16 vCPUs (AMD EPYC).", "rev-vdW-DF2 single point on a slab in our DFT code, with a search for lower electronic states, 3 runs (108 to 137 atoms): 54 to 930 s each on 16 vCPUs (AMD EPYC).", "r²SCAN+rVV10 single point on a slab in our DFT code, with a search for lower electronic states, 2 runs (108 to 137 atoms): 330 to 421 s each on 16 vCPUs (AMD EPYC, Intel Xeon).", "optB88-vdW single point on a slab in our DFT code, with a search for lower electronic states, 2 runs (108 to 137 atoms): 64 to 117 s each on 16 vCPUs (AMD EPYC, Intel Xeon).", "RPBE single point on a slab in our DFT code, with a search for lower electronic states, 2 runs (108 to 137 atoms): 67 to 70 s each on 16 vCPUs (AMD EPYC).", "searches for saddles and their ends with a learned potential, and not DFT (137 atoms): 32 s on one shared H100.", "rev-vdW-DF2 force constants of an adsorbate by finite differences in our DFT code, 5 runs (137 atoms): 1,398 to 4,010 s each on 16 vCPUs (AMD EPYC, Intel Xeon)."]}